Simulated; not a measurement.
{"formula": "Sn", "space_group": "Fd-3m", "property": "relaxed structure and ground state", "method": {"name": "MS2", "program": "VASP 6.6.1", "in_general": "The crystal is relaxed with density functional theory in VASP, a plane-wave PAW code, using MS2, a meta-GGA functional, with spin. DFT starts from a learned potential's guess (PET-MAD or PET-OMat) where that lies near the starting structure, and from the starting structure too where the guess goes far. A few collinear magnetic orders are tried wherever a moment survives, and the relaxation keeps the starting symmetry unless such an order lowers it. All this is at 0 K, for perfectly ordered crystals, without zero-point energy, spin–orbit coupling, a Hubbard U or long-range dispersion forces. VASP gives the energies, forces and stresses, and our own optimiser moves the atoms and the cell, with the stress corrected for the finite cutoff. In our tests, runs on one structure settled in states up to 0.17 eV per atom apart, and volumes were up to 8% too small."}, "values": {"volume_Å3_per_atom": 34.9, "density_g_per_cm3": 5.65, "formation_energy_eV_per_atom": 0.043, "band_gap_eV": 0.0, "magnetic_order": "none"}, "structure": {"origin_choice": 2, "cell": {"a": 6.536}, "sites": [["Sn", "8a", 0.125, 0.125, 0.125]], "relaxed_in": "MS2", "starting_structure": "a measured one from the Crystallography Open Database", "before_relaxation": {"space_group": "Fd-3m", "origin_choice": 2, "cell": {"a": 6.491}, "sites": [["Sn", "8a", 0.125, 0.125, 0.125]]}}, "measured": ["Measured at an unlisted temperature: a = 6.491 Å (Wyckoff, Crystal Structures, volume 1, 1963; COD 9008568). The relaxed volume is 2.1% larger."], "notes_on_the_results": {"notes": ["Relaxed Sn: space group Fd-3m, 2 atoms in the primitive cell, 34.90 Å³ per atom, 5.65 g/cm³", "Neighbours: Sn has 4 Sn at 2.83 Å [tetrahedron].", "Formation energy: 0.043 eV per atom, from white Sn (space group I4_1/amd; MS2 puts this form 43 meV per atom lower than grey Sn).", "Magnetism: no moments survive from a start with parallel spins.", "Band gap (MS2): none, as the valence and conduction bands overlap, by at least 0.03 eV. The density of states at the Fermi level, averaged over about 0.1 eV, is 0.03 per eV per atom."]}, "run_times": {"this_calculation": ["VASP, MS2 single point (2 atoms, 4×4×4 k-mesh, spin-polarised, light settings): 59 s on 4 vCPUs (Intel Xeon).", "The learned potential PET-OMat, finite-difference Hessian to precondition DFT's relaxation, 2 runs (2 atoms): 11 s each on 4 vCPUs.", "VASP, MS2 relaxation, 2 runs (2 atoms): 2.3 min (9×9×9 k-mesh, 2 steps) and 3.2 min (12×12×12 k-mesh, 3 steps) on 4 vCPUs.", "VASP, MS2 single point with band energies (2 atoms, 9×9×9 k-mesh, bands at 277 k-points): 5.9 min on 4 vCPUs (Intel Xeon).", "Together these used 51 vCPU-minutes."]}}